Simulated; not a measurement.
{"material": "amorphous Nb₁O₁.₈₂N₀.₄₅ on 4H-SiC", "family": "amorphous insulators on GaN and silicon carbide", "design": {"channel": "4H-SiC", "host": "Nb", "guest": null, "share": 0.4, "nitrogen": 0.2}, "what": "one cell of amorphous Nb₁O₁.₈₂N₀.₄₅", "formula": "Nb31N15O55", "method": "Quenched from the melt with the learned potential PET-MAD, which also gave the vibrations, and relaxed with its cell in r²SCAN (our DFT code). The gap with vibrations is from one snapshot, so its difference from the gap at rest is noisy. A gap is at Γ. It passes over one filled level for every 20 anions, and up to as many empty ones that are spread over fewer than ten atoms. Our DFT code is version 0.2.0, and VASP is version 6.6.1, in our patched build r10. PET-MAD gives forces in two ways, as the gradient of its energy and by a quicker direct prediction, which needn't agree with it. This cell was quenched with the gradient, and the glasses in the method's own check against measurements with the direct forces. The optical permittivity is from r²SCAN in VASP.", "check_against_measurements": {"summary": "Barriers for holes were compared with 18 photoemission values from three groups, mostly of simple oxides on GaN. A change of insulator within one group's values was 0.63 eV off, against 1.03 eV for predicting no change, but among the metal oxides alone it was hardly better than predicting no change. Barriers for electrons failed the same check (1.6 eV off, no better than no change), and oxynitrides, the interface's own dipole and the other properties are unchecked.", "properties": {"barrier for holes": {"bar": "missed, with an error in a change of 0.63 eV, where 0.5 was allowed and predicting no change gives 1.03", "least_change_taken_as_resolved": "0.65 eV"}}, "failed": {"barrier for electrons": "an error in a change of 1.63 eV, against a bar of 0.50 and 1.60 for predicting no change"}}, "known_limit": "Against 12 measured cases on GaN and SiC, ten of this method's conduction edges were within about 0.8 eV, as often high as low. MgO's was about 3 eV too low, and that of an oxide of Al and Ti 1.5 eV too high. So a change in the barrier for electrons between insulators was no better than predicting none.", "caveats": ["By our own rule, a cell is partly crystallised if its cations' strongest Bragg peak is over half a perfect crystal's. Glassy ones have 0.15 to 0.4 of it, and some lie between.", "The hybrid's gaps of these glasses can miss those of real films by about 2 eV either way. Silica's is 9.9 eV against a measured 8.9 (Afanas'ev and Stesmans, 2000), and MgO's barriers on GaN are 2.3 eV for holes and 0.1 for electrons, against a measured 1.2 and 2.8 (Supardan and colleagues, 2019)."], "quench_ps": 13.8, "partly_crystallised": false, "density_g_cm3": 4.021, "optical_permittivity_zz": 5.045, "gap_ev": {"r2scan": 2.482, "hse06": 3.289, "dielectric_dependent_pbe0": 3.637, "dielectric_dependent_pbe0_with_vibrations": 3.569}, "cations": {"Nb": {"anions_around": 5.355, "median_bond_angstrom": 1.975}}, "largest_force_left_ev_angstrom": 0.038, "structure_from_learned_potential": {"lattice_angstrom": [[11.833, 0.0, 0.0], [0.0, 11.833, 0.0], [0.0, 0.0, 11.833]], "sites_fractional": [["Nb", 0.4359, 0.0837, 0.7968], ["Nb", 0.7752, 0.4127, 0.5877], ["O", 0.5583, 0.9711, 0.7865], ["O", 0.1893, 0.8826, 0.3552], ["Nb", 0.9414, 0.4997, 0.9575], ["O", 0.9881, 0.4004, 0.824], ["O", 0.4791, 0.7101, 0.9963], ["Nb", 0.1987, 0.0665, 0.7109], ["O", 0.8066, 0.4114, 0.0049], ["O", 0.951, 0.611, 0.0819], ["Nb", 0.3877, 0.539, 0.3505], ["N", 0.3956, 0.2259, 0.1757], ["O", 0.0204, 0.7888, 0.9346], ["O", 0.558, 0.0249, 0.4418], ["Nb", 0.5024, 0.5594, 0.0574], ["Nb", 0.1213, 0.7016, 0.0184], ["O", 0.2974, 0.1742, 0.7825], ["O", 0.3985, 0.8288, 0.8425], ["O", 0.811, 0.6242, 0.269], ["N", 0.7978, 0.004, 0.347], ["Nb", 0.4851, 0.9569, 0.2975], ["O", 0.1103, 0.4266, 0.5641], ["O", 0.3978, 0.5276, 0.9192], ["O", 0.6327, 0.5415, 0.1505], ["N", 0.2039, 0.8737, 0.0811], ["O", 0.7032, 0.4661, 0.7145], ["O", 0.5623, 0.0468, 0.2007], ["N", 0.5281, 0.3881, 0.0356], ["Nb", 0.7053, 0.6056, 0.8074], ["O", 0.6379, 0.5751, 0.9397], ["Nb", 0.2445, 0.4777, 0.8839], ["Nb", 0.3726, 0.8561, 0.0146], ["N", 0.1221, 0.696, 0.1824], ["Nb", 0.6829, 0.3675, 0.0942], ["Nb", 0.0441, 0.3439, 0.6883], ["O", 0.6251, 0.84, 0.5927], ["O", 0.8813, 0.5561, 0.5881], ["O", 0.7063, 0.0986, 0.9086], ["N", 0.8203, 0.7886, 0.4804], ["Nb", 0.9596, 0.6949, 0.2336], ["Nb", 0.9026, 0.7779, 0.8103], ["O", 0.3397, 0.3948, 0.3318], ["O", 0.543, 0.561, 0.3595], ["O", 0.0209, 0.3667, 0.0616], ["Nb", 0.4122, 0.2709, 0.0296], ["O", 0.9162, 0.1718, 0.1755], ["N", 0.7162, 0.0338, 0.5929], ["N", 0.4864, 0.1495, 0.9451], ["O", 0.7275, 0.3814, 0.2514], ["O", 0.7724, 0.9972, 0.0837], ["Nb", 0.1807, 0.0505, 0.3954], ["O", 0.0928, 0.1984, 0.6977], ["Nb", 0.6041, 0.1426, 0.5448], ["Nb", 0.4165, 0.6773, 0.8307], ["O", 0.9246, 0.844, 0.213], ["N", 0.9718, 0.774, 0.6751], ["Nb", 0.0104, 0.2159, 0.0592], ["O", 0.3006, 0.6739, 0.3393], ["N", 0.7351, 0.7611, 0.7737], ["Nb", 0.3671, 0.2204, 0.3354], ["O", 0.2071, 0.2078, 0.3849], ["O", 0.5279, 0.9317, 0.0148], ["O", 0.1632, 0.0335, 0.5525], ["O", 0.2741, 0.712, 0.9683], ["O", 0.9327, 0.1827, 0.9238], ["O", 0.3392, 0.5362, 0.5123], ["O", 0.4028, 0.5595, 0.1766], ["Nb", 0.9385, 0.6931, 0.5372], ["Nb", 0.2154, 0.5421, 0.6088], ["Nb", 0.2471, 0.793, 0.2471], ["O", 0.0414, 0.0399, 0.3133], ["O", 0.2775, 0.3479, 0.9697], ["N", 0.8693, 0.603, 0.859], ["O", 0.6898, 0.2824, 0.5479], ["O", 0.9936, 0.0041, 0.036], ["N", 0.1163, 0.5487, 0.9458], ["N", 0.3949, 0.8539, 0.1916], ["O", 0.9052, 0.3234, 0.6125], ["O", 0.2024, 0.4151, 0.7447], ["O", 0.3207, 0.9981, 0.9475], ["Nb", 0.8513, 0.0391, 0.939], ["Nb", 0.6855, 0.9175, 0.7135], ["Nb", 0.7082, 0.899, 0.453], ["O", 0.3356, 0.9863, 0.7041], ["N", 0.3465, 0.048, 0.3455], ["O", 0.5966, 0.8428, 0.3457], ["O", 0.4892, 0.2295, 0.4313], ["O", 0.2861, 0.6083, 0.7519], ["N", 0.8482, 0.9422, 0.8157], ["O", 0.7305, 0.4878, 0.4553], ["Nb", 0.8961, 0.0101, 0.2342], ["Nb", 0.1533, 0.9971, 0.9941], ["O", 0.0039, 0.672, 0.3815], ["Nb", 0.6122, 0.0602, 0.038], ["O", 0.1261, 0.6541, 0.5673], ["Nb", 0.6963, 0.5268, 0.307], ["O", 0.1608, 0.1465, 0.0568], ["O", 0.6694, 0.2157, 0.0966], ["O", 0.5383, 0.6441, 0.7463], ["O", 0.5108, 0.1589, 0.6746], ["O", 0.1248, 0.9924, 0.8297]]}, "structure_after_r2scan": {"lattice_angstrom": [[11.704, -0.126, 0.044], [-0.126, 11.943, 0.143], [0.044, 0.143, 11.733]], "sites_fractional": [["Nb", 0.4259, 0.0282, 0.8041], ["Nb", 0.7642, 0.4101, 0.6046], ["O", 0.5841, 0.9815, 0.799], ["O", 0.1871, 0.8797, 0.3695], ["Nb", 0.9495, 0.502, 0.9599], ["O", 0.9984, 0.4106, 0.8272], ["O", 0.4746, 0.7164, 0.9928], ["Nb", 0.1923, 0.0707, 0.7108], ["O", 0.8087, 0.4107, 0.0007], ["O", 0.9566, 0.6108, 0.0822], ["Nb", 0.3909, 0.5347, 0.3458], ["N", 0.4004, 0.233, 0.1656], ["O", 0.0245, 0.7975, 0.9422], ["O", 0.5515, 0.0173, 0.4438], ["Nb", 0.508, 0.5602, 0.0478], ["Nb", 0.1229, 0.7057, 0.0234], ["O", 0.3016, 0.1521, 0.7883], ["O", 0.4167, 0.8498, 0.8246], ["O", 0.8056, 0.6152, 0.2637], ["N", 0.791, 0.9992, 0.3419], ["Nb", 0.4866, 0.9576, 0.3021], ["O", 0.1001, 0.4363, 0.5632], ["O", 0.3917, 0.541, 0.9188], ["O", 0.6275, 0.5185, 0.155], ["N", 0.2001, 0.8718, 0.0945], ["O", 0.6937, 0.4734, 0.7284], ["O", 0.5618, 0.0425, 0.1968], ["N", 0.5311, 0.3954, 0.0102], ["Nb", 0.7135, 0.6135, 0.8142], ["O", 0.6508, 0.6017, 0.958], ["Nb", 0.2461, 0.4782, 0.88], ["Nb", 0.3768, 0.8522, 0.0309], ["N", 0.12, 0.6932, 0.189], ["Nb", 0.6818, 0.3678, 0.0897], ["Nb", 0.044, 0.3498, 0.6886], ["O", 0.6207, 0.8438, 0.5991], ["O", 0.8694, 0.5639, 0.6022], ["O", 0.718, 0.1183, 0.9103], ["N", 0.8188, 0.7917, 0.4876], ["Nb", 0.9541, 0.6927, 0.2374], ["Nb", 0.9102, 0.784, 0.8118], ["O", 0.3433, 0.3922, 0.3304], ["O", 0.549, 0.5466, 0.3652], ["O", 0.0274, 0.366, 0.0614], ["Nb", 0.4191, 0.2698, 0.014], ["O", 0.9135, 0.1707, 0.169], ["N", 0.7176, 0.0378, 0.5868], ["N", 0.4836, 0.1399, 0.9386], ["O", 0.7353, 0.3694, 0.2473], ["O", 0.7721, 0.9983, 0.0799], ["Nb", 0.1748, 0.0498, 0.3886], ["O", 0.0989, 0.208, 0.695], ["Nb", 0.5898, 0.1411, 0.5463], ["Nb", 0.4116, 0.6954, 0.8272], ["O", 0.9187, 0.8393, 0.2138], ["N", 0.9848, 0.7792, 0.6781], ["Nb", 0.0203, 0.2157, 0.0607], ["O", 0.3003, 0.6676, 0.3369], ["N", 0.746, 0.7615, 0.7653], ["Nb", 0.3673, 0.217, 0.3245], ["O", 0.2045, 0.206, 0.3645], ["O", 0.5245, 0.932, 0.0156], ["O", 0.1567, 0.0469, 0.5461], ["O", 0.2729, 0.7326, 0.9554], ["O", 0.95, 0.1856, 0.9206], ["O", 0.3405, 0.5349, 0.5095], ["O", 0.4115, 0.5614, 0.174], ["Nb", 0.935, 0.6956, 0.5447], ["Nb", 0.2166, 0.5494, 0.6056], ["Nb", 0.2402, 0.7915, 0.2588], ["O", 0.0396, 0.0339, 0.3019], ["O", 0.2817, 0.345, 0.9597], ["N", 0.8779, 0.6098, 0.8619], ["O", 0.6693, 0.2853, 0.5769], ["O", 0.9903, 0.0034, 0.0403], ["N", 0.1259, 0.5548, 0.9497], ["N", 0.3926, 0.8503, 0.1981], ["O", 0.8941, 0.3252, 0.6316], ["O", 0.2074, 0.421, 0.7364], ["O", 0.3182, 0.9858, 0.9455], ["Nb", 0.8551, 0.0468, 0.9372], ["Nb", 0.6997, 0.9265, 0.7092], ["Nb", 0.7017, 0.895, 0.4549], ["O", 0.3187, 0.9745, 0.6916], ["N", 0.3443, 0.0488, 0.3371], ["O", 0.5919, 0.8378, 0.3478], ["O", 0.4912, 0.2226, 0.4259], ["O", 0.2858, 0.6169, 0.747], ["N", 0.8499, 0.946, 0.8173], ["O", 0.7457, 0.4676, 0.4552], ["Nb", 0.8886, 0.0056, 0.2261], ["Nb", 0.1489, 0.9904, 0.9982], ["O", 0.994, 0.6689, 0.3868], ["Nb", 0.6074, 0.0689, 0.0297], ["O", 0.1274, 0.6588, 0.5612], ["Nb", 0.6995, 0.5082, 0.3094], ["O", 0.1674, 0.1379, 0.0565], ["O", 0.6483, 0.2177, 0.0959], ["O", 0.5395, 0.6491, 0.7614], ["O", 0.4935, 0.1245, 0.6669], ["O", 0.1161, 0.996, 0.8329]]}, "run_times": ["r²SCAN and HSE06 on the channel's crystal in our DFT code (8 atoms): 8 s on 16 vCPUs (Intel Xeon).", "melt and quench of the insulator on the channel with PET-MAD, 10 runs (274 atoms): 786 to 1,863 s each on 16 vCPUs (AMD EPYC, Intel Xeon).", "r²SCAN relaxation of the stack in our DFT code, 10 runs (370 atoms): 234 to 941 s each on 16 vCPUs (AMD EPYC, Intel Xeon).", "melt, quench and vibrations of the glass with PET-MAD, on its energy's gradient, 6 runs (101 atoms): 2,544 to 3,145 s each on 4 vCPUs (AMD EPYC).", "r²SCAN relaxation of the glass in our DFT code, 6 runs (101 atoms): 248 to 1,677 s each on 16 vCPUs (AMD EPYC, Intel Xeon).", "levels of the glass in our DFT code, once with HSE06 and twice with dielectric-dependent PBE0, 6 runs (101 atoms): 246 to 485 s each on 16 vCPUs (AMD EPYC, Intel Xeon)."]}